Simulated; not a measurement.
{"formula": "Eu2GeS4", "space_group": "P2_1/m", "property": "band gap", "method": {"name": "HSE06, without phonons or spin–orbit coupling", "program": "our DFT code", "known_error": "In our tests on three rock-salt chalcogenides of divalent europium, HSE06's gap was 1 to 1.5 eV narrower than the measured one, and we have no test on its other compounds."}, "notes": ["The least direct gap is taken within one spin.", "With divalent europium this gap depends on the code: VASP's is usually about 0.3 eV narrower than our DFT code's.", "HSE06 with spin–orbit coupling isn't set up here for magnets.", "Coordinates of k are in the reciprocal axes of the conventional cell.", "The remaining notes are on the crystal's structure and ground state.", "A real form can lie above another if it is made at high pressure or temperature. DFT can also misrank two forms, as r²SCAN puts rutile above anatase, and hcp Co above bcc.", "r²SCAN can make the volume of a compound of divalent Eu 5% too small.", "r²SCAN puts europium's filled 4f states too high, so the real gap may be much wider than r²SCAN's.", "r²SCAN can choose the wrong magnetic order, or give one to a crystal that really has none."], "values": {"band_gap_eV": 1.92, "gap_type": "indirect", "valence_top_at": "Γ", "conduction_bottom_at": "zone-boundary point k = (0.5, 0, 0)", "least_direct_gap_eV": 1.96, "least_direct_gap_at": "zone-boundary point k = (0.5, 0, 0)", "band_gap_with_spin_orbit_eV": null}, "structure": {"cell": {"a": 6.674, "b": 6.657, "c": 8.076, "beta": 107.93}, "sites": [["Eu", "2e", 0.2217, 0.25, 0.0547], ["Eu", "2e", 0.2606, 0.25, 0.5651], ["Ge", "2e", 0.7684, 0.25, 0.1973], ["S", "2e", 0.5773, 0.25, 0.3778], ["S", "2e", 0.5898, 0.25, 0.9173], ["S", "4f", 0.0072, 0.0041, 0.7427]], "relaxed_in": "r²SCAN", "starting_structure": "a calculated one from the Materials Project"}, "ground_state": {"method": "r²SCAN", "program": "our DFT code", "energy_above_hull_meV_per_atom": 7, "band_gap_eV": 0.23, "magnetic_order": "ferromagnetic"}, "notes_on_the_results": {"notes": ["Both edges belong to the majority spin.", "The remaining notes are on the crystal's structure and ground state.", "The crystal lies 7 meV per atom above another structure of this formula, one from the Materials Project in space group P2_1."]}, "run_times": {"this_property": ["Our DFT code, HSE06 single point with band energies (14 atoms, 24 k-points, bands at 5 k-points, spin-polarised): 39 s on 16 vCPUs (AMD EPYC)."]}}